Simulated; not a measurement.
{"formula": "C24H24Cl6Cu2N4O8", "space_group": "P-1", "property": "electric field gradients and quadrupole couplings", "method": {"name": "r²SCAN+rVV10", "program": "dft", "known_error": "In our tests on 74 crystals, none a known magnet or with a U, 83 quadrupole couplings lay typically 10% from the measured ones, but small ones can be far off, and in four salts with nearly degenerate d orbitals Fe's Mössbauer splittings were mostly 1.6 to 3 times too large."}, "notes": ["The gradients are for atoms at rest. Vzz is the tensor's principal value of largest size. A coupling is the size of eQVzz/h, for the isotope's tabulated quadrupole moment Q (Stone, IAEA, INDC(NDS)-0833, 2021). A site's number counts its element's sites in the structure's order.", "The gradients are those of the magnetic state, whose order, uneven filling of the orbitals or slight distortion can give a site a gradient or an asymmetry that the structure's symmetry forbids. Where it makes a site's atoms differ, the largest is given. An NQR line leaves out the hyperfine field of that order, which would split it.", "Our tests had no ²H, and no ¹⁴N in a molecule. Where water or a CH₃, NH₃ or NH₄ group turns, a measured coupling is an average, and can be far smaller.", "The remaining notes are on the crystal's structure and ground state.", "Without a U, the gap in r²SCAN+rVV10 of a compound with moments on an open d shell can be several times too narrow.", "r²SCAN+rVV10 can choose the wrong magnetic order, or give one to a crystal that really has none."], "caution": "Some of these results are doubtful; see the notes after them.", "values": {"sites": {"N1": {"Vzz_1e21_V_per_m2": -11.4, "asymmetry": 0.05, "isotope": "14N", "quadrupole_coupling_size_MHz": 5.62, "highest_NQR_line_MHz": 4.28}, "N2": {"Vzz_1e21_V_per_m2": -9.22, "asymmetry": 0.11, "isotope": "14N", "quadrupole_coupling_size_MHz": 4.56, "highest_NQR_line_MHz": 3.55}, "H1": {"Vzz_1e21_V_per_m2": 2.73, "asymmetry": 0.06, "isotope": "2H", "quadrupole_coupling_size_MHz": 0.189, "highest_NQR_line_MHz": 0.144}, "H2": {"Vzz_1e21_V_per_m2": 2.75, "asymmetry": 0.07, "isotope": "2H", "quadrupole_coupling_size_MHz": 0.19, "highest_NQR_line_MHz": 0.146}, "H3": {"Vzz_1e21_V_per_m2": 2.73, "asymmetry": 0.02, "isotope": "2H", "quadrupole_coupling_size_MHz": 0.188, "highest_NQR_line_MHz": 0.142}, "H4": {"Vzz_1e21_V_per_m2": 2.88, "asymmetry": 0.03, "isotope": "2H", "quadrupole_coupling_size_MHz": 0.199, "highest_NQR_line_MHz": 0.151}, "H5": {"Vzz_1e21_V_per_m2": 2.93, "asymmetry": 0.07, "isotope": "2H", "quadrupole_coupling_size_MHz": 0.202, "highest_NQR_line_MHz": 0.155}, "H6": {"Vzz_1e21_V_per_m2": 2.86, "asymmetry": 0.04, "isotope": "2H", "quadrupole_coupling_size_MHz": 0.198, "highest_NQR_line_MHz": 0.15}, "H7": {"Vzz_1e21_V_per_m2": 2.81, "asymmetry": 0.02, "isotope": "2H", "quadrupole_coupling_size_MHz": 0.194, "highest_NQR_line_MHz": 0.147}, "H8": {"Vzz_1e21_V_per_m2": 2.85, "asymmetry": 0.03, "isotope": "2H", "quadrupole_coupling_size_MHz": 0.197, "highest_NQR_line_MHz": 0.149}, "H9": {"Vzz_1e21_V_per_m2": 2.77, "asymmetry": 0.06, "isotope": "2H", "quadrupole_coupling_size_MHz": 0.192, "highest_NQR_line_MHz": 0.147}, "H10": {"Vzz_1e21_V_per_m2": 2.54, "asymmetry": 0.01, "isotope": "2H", "quadrupole_coupling_size_MHz": 0.176, "highest_NQR_line_MHz": 0.132}, "H11": {"Vzz_1e21_V_per_m2": 2.7, "asymmetry": 0.03, "isotope": "2H", "quadrupole_coupling_size_MHz": 0.187, "highest_NQR_line_MHz": 0.142}, "H12": {"Vzz_1e21_V_per_m2": 2.76, "asymmetry": 0.06, "isotope": "2H", "quadrupole_coupling_size_MHz": 0.191, "highest_NQR_line_MHz": 0.146}, "Cu": {"Vzz_1e21_V_per_m2": -17.6, "asymmetry": 0.03, "Vzz_axis": "towards a neighbouring N", "isotope": "63Cu", "quadrupole_coupling_size_MHz": 93.5, "highest_NQR_line_MHz": 46.8}, "C1": {"Vzz_1e21_V_per_m2": 3.36, "asymmetry": 0.66}, "C2": {"Vzz_1e21_V_per_m2": 2.96, "asymmetry": 0.49}, "C3": {"Vzz_1e21_V_per_m2": 3.47, "asymmetry": 0.02}, "C4": {"Vzz_1e21_V_per_m2": 3.68, "asymmetry": 0.18}, "C5": {"Vzz_1e21_V_per_m2": 1.02, "asymmetry": 0.65}, "C6": {"Vzz_1e21_V_per_m2": 1.01, "asymmetry": 0.57}, "C7": {"Vzz_1e21_V_per_m2": -4.5, "asymmetry": 0.06}, "C8": {"Vzz_1e21_V_per_m2": 2.88, "asymmetry": 0.19}, "C9": {"Vzz_1e21_V_per_m2": 3.94, "asymmetry": 0.51}, "C10": {"Vzz_1e21_V_per_m2": 3.93, "asymmetry": 0.5}, "C11": {"Vzz_1e21_V_per_m2": 2.45, "asymmetry": 0.55}, "C12": {"Vzz_1e21_V_per_m2": 3.2, "asymmetry": 0.14}, "O1": {"Vzz_1e21_V_per_m2": 9.86, "asymmetry": 0.99, "isotope": "17O", "quadrupole_coupling_size_MHz": 6.1, "highest_NQR_line_MHz": 1.62}, "O2": {"Vzz_1e21_V_per_m2": 10.4, "asymmetry": 0.92, "isotope": "17O", "quadrupole_coupling_size_MHz": 6.43, "highest_NQR_line_MHz": 1.72}, "O3": {"Vzz_1e21_V_per_m2": 10.4, "asymmetry": 0.8, "isotope": "17O", "quadrupole_coupling_size_MHz": 6.41, "highest_NQR_line_MHz": 1.75}, "O4": {"Vzz_1e21_V_per_m2": 10.0, "asymmetry": 0.87, "isotope": "17O", "quadrupole_coupling_size_MHz": 6.19, "highest_NQR_line_MHz": 1.67}, "Cl1": {"Vzz_1e21_V_per_m2": 37.6, "asymmetry": 0.01, "isotope": "35Cl", "quadrupole_coupling_size_MHz": 74.3, "highest_NQR_line_MHz": 37.2}, "Cl2": {"Vzz_1e21_V_per_m2": 38.2, "asymmetry": 0.02, "isotope": "35Cl", "quadrupole_coupling_size_MHz": 75.4, "highest_NQR_line_MHz": 37.7}, "Cl3": {"Vzz_1e21_V_per_m2": 38.4, "asymmetry": 0.04, "isotope": "35Cl", "quadrupole_coupling_size_MHz": 75.9, "highest_NQR_line_MHz": 38.0}}}, "structure": {"cell": {"a": 7.467, "b": 7.776, "c": 13.638, "alpha": 103.65, "beta": 103.55, "gamma": 89.07}, "sites": [["N", "2i", 0.1182, 0.2871, 0.2108], ["N", "2i", 0.1284, 0.2898, 0.3098], ["H", "2i", -0.0033, 0.7503, 0.5793], ["H", "2i", 0.0358, 0.7703, 0.9383], ["H", "2i", 0.0829, 0.3823, 0.6714], ["H", "2i", 0.0987, 0.9294, 0.437], ["H", "2i", 0.1853, 0.053, 0.025], ["H", "2i", 0.211, 1.0183, 0.5705], ["H", "2i", 0.2716, 0.2576, 0.7163], ["H", "2i", 0.2666, 0.4808, 0.7809], ["H", "2i", 0.2939, 0.8775, 0.7077], ["H", "2i", 0.2619, 0.575, 0.2238], ["H", "2i", 0.317, 0.0437, 0.4727], ["H", "2i", 0.4499, 0.1894, 0.1647], ["Cu", "2i", 0.3748, 0.4165, 0.4234], ["C", "2i", 0.0164, 0.7648, 0.6622], ["C", "2i", 0.0342, 0.778, 0.8597], ["C", "2i", 0.1788, 0.8344, 0.7332], ["C", "2i", 0.1886, 0.8469, 0.8375], ["C", "2i", 0.231, 0.3886, 0.705], ["C", "2i", 0.2302, 0.9535, 0.4938], ["C", "2i", 0.2519, 0.6753, 0.1793], ["C", "2i", 0.3235, 0.0287, 0.0144], ["C", "2i", 0.3271, 0.7839, 0.4968], ["C", "2i", 0.3351, 0.4364, 0.6325], ["C", "2i", 0.3487, 0.9244, 0.9203], ["C", "2i", 0.4727, 0.1044, 0.0936], ["O", "2i", 0.2585, 0.6467, 0.4288], ["O", "2i", 0.2656, 0.3806, 0.5364], ["O", "2i", 0.473, 0.7912, 0.5678], ["O", "2i", 0.4853, 0.5264, 0.6719], ["Cl", "2i", 0.0146, 0.7021, 0.1263], ["Cl", "2i", 0.3666, 0.5982, 0.078], ["Cl", "2i", 0.3555, 0.8763, 0.2628]], "relaxed_in": "r²SCAN+rVV10", "starting_structure": "a measured one from the Crystallography Open Database"}, "ground_state": {"method": "r²SCAN+rVV10", "program": "dft", "energy_above_hull_meV_per_atom": 301, "magnetic_order": "antiferromagnetic"}, "notes_on_the_results": {"notes": ["By Löwdin's projections, Cu's d orbitals hold 9.29 electrons, and dxy + dx²−y² − (dxz + dyz)/2 − dz² is −0.59, with z along the axis of Vzz. These counts move charge from anions to cations, so they compare only between sites with like neighbours, and to about 0.03 electron. A positive imbalance makes Vzz more positive, but uneven p orbitals, which aren't counted, often outweigh it.", "Where the asymmetry is near 1, Vzz's sign and axis say little.", "The remaining notes are on the crystal's structure and ground state.", "Its volume ends 6% smaller than in the measured structure from which it began. The calculation leaves out thermal and zero-point expansion."]}, "run_times": {"this_property": ["r²SCAN+rVV10 single point with electric field gradients (68 atoms, 72 k-points, spin-polarised): 4.8 min on 16 vCPUs (AMD EPYC).", "r²SCAN+rVV10 single point (68 atoms, 72 k-points, spin-polarised): 5.4 min on 16 vCPUs (AMD EPYC).", "Together these used 2.7 vCPU-hours."]}}